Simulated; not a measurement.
{"formula": "Ba5Nb4O15", "space_group": "P-3m1", "property": "elastic stiffness", "method": {"name": "r²SCAN, from the stresses under strains of about 1% with the atoms relaxed, at 0 K", "program": "dft", "known_error": "In our tests of r²SCAN on semiconductors and insulators without moments, the bulk modulus was typically 6% from the measured one (167 crystals), and the shear modulus 4%, mostly too high (57)."}, "notes": ["The constants are the independent ones, in Voigt's notation, with x along a and y in the plane of a and b.", "The first three moduli are a polycrystal's, as Hill's means of Reuss's and Voigt's bounds, and they give the sound speeds and the Debye temperature. The hydrostatic bulk modulus is a single crystal's, in the limit of zero pressure. The minimum conductivity is Cahill's estimate of what vibrations alone would carry in the same solid fully disordered, at high temperature, and isn't the crystal's.", "An elastically stable crystal can still have unstable vibrations.", "The remaining notes are on the crystal's structure and ground state.", "In a wide-gap oxide of Ti, V, Nb, Ta, Mo or W, the gap in r²SCAN is typically 0 to 15% below the measured edge of absorption, by our tests."], "values": {"bulk_modulus_GPa": 122, "shear_modulus_GPa": 63.1, "young_modulus_GPa": 161, "poisson_ratio": 0.28, "elastically_stable": true, "elastic_constants_GPa": {"C11": 238, "C12": 80.2, "C13": 70.5, "C33": 190, "C44": 51.9, "C14": 17.2}, "density_g_per_cm3": 6.24, "hydrostatic_bulk_modulus_GPa": 121, "bulk_modulus_bounds_GPa": [121, 123], "shear_modulus_bounds_GPa": [59.9, 66.2], "universal_anisotropy_index": 0.54, "bulk_over_shear_modulus": 1.94, "young_moduli_along_x_y_z_GPa": [189, 189, 158], "linear_compressibilities_along_x_y_z_per_TPa": [2.36, 2.36, 3.52], "longitudinal_sound_speed_km_per_s": 5.75, "transverse_sound_speed_km_per_s": 3.18, "mean_sound_speed_km_per_s": 3.54, "debye_temperature_K": 434, "minimum_lattice_thermal_conductivity_W_per_m_K": 1.1}, "structure": {"cell": {"a": 5.811, "c": 11.821}, "sites": [["Ba", "1a", 0, 0, 0], ["Ba", "2d", "1/3", "2/3", 0.2083], ["Ba", "2d", "1/3", "2/3", 0.5708], ["Nb", "2c", 0, 0, 0.317], ["Nb", "2d", "1/3", "2/3", 0.8948], ["O", "3e", 0.5, 0, 0], ["O", "6i", 0.1634, 0.8366, 0.3871], ["O", "6i", 0.1696, 0.8304, 0.8082]], "relaxed_in": "r²SCAN", "starting_structure": "a measured one from the Crystallography Open Database"}, "ground_state": {"method": "r²SCAN", "program": "dft", "energy_above_hull_meV_per_atom": 0, "magnetic_order": "none"}, "run_times": {"this_property": ["r²SCAN relaxation in a fixed cell for the elastic constants, 5 runs (24 atoms, 75 k-points): from 12 s (4 steps) to 51 s (9 steps) on 16 vCPUs (AMD EPYC), summing to 3.4 min."]}}